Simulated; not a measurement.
{"formula": "Nb14IrGa", "space_group": "Cmmm", "property": "orbital make-up of the electronic states", "method": {"name": "r²SCAN, with Löwdin's projections of the states", "program": "our DFT code", "known_error": "In our tests on 61 crystals, our DFT code and VASP agreed within 0.05 eV on a centre and 1 point on a share nine times in ten, but another choice of orbitals often changes a share by 10 to 60% of itself, and typically moves a centre by 0.1 eV, or by 0.3 for an early metal's d and 0.7 for a metal's p."}, "notes": ["Our DFT code projects the states on free atoms' orbitals, made orthogonal by Löwdin's method, and our own script averages over energy, so counts and shares are approximate.", "A shell's centre is the mean energy of the middle 80% of its filled states, over all its element's atoms, and its marks are the means around their 10% and 90% points. Its count includes its share of the bonds, so a formally empty shell has one too.", "Energies are from the Fermi level, and states are counted down to −12 eV, or −17 for Nb 4d, Ga 4s and Ga 4p. A shell may have gaps between its marks, so its centre is a mean and needn't be a level. Weight in a distant band can pull a mark far out, and the centre too.", "Densities of states are of both spins, and are converged to about 5%, except beside narrow peaks and in dips. Those at the Fermi level are averaged over about 0.1 eV, so beside a steep edge they take in its tail.", "The rest of the states lies in shells that aren't named, such as most elements' outer s, or in no orbital, as between the atoms. Most metals' empty p shells aren't projected on, so their neighbours' counts and shares take in part of that weight.", "These states are calculated without spin–orbit coupling, which would split Ir 5d."], "structure": {"cell": {"a": 6.686, "b": 9.141, "c": 9.18}, "sites": [["Nb", "2a", 0, 0, 0], ["Nb", "2b", 0.5, 0, 0], ["Nb", "4e", 0.25, 0.25, 0], ["Nb", "4f", 0.25, 0.25, 0.5], ["Nb", "8n", 0, 0.2454, 0.2579], ["Nb", "8o", 0.2578, 0, 0.2551], ["Ir", "2c", 0.5, 0, 0.5], ["Ga", "2d", 0, 0, 0.5]], "relaxed_in": "r²SCAN", "starting_structure": "a calculated one from the Alexandria database"}, "values": {"filled_shells": {"Nb 4d": {"electrons_per_atom": 4.2, "centre_eV": -1.82, "lower_mark_eV": -3.7, "upper_mark_eV": -0.4}, "Ir 5d": {"electrons_per_atom": 7.8, "centre_eV": -3.59, "lower_mark_eV": -4.4, "upper_mark_eV": -1.6}, "Ga 4s": {"electrons_per_atom": 1.1, "centre_eV": -7.17, "lower_mark_eV": -8.0, "upper_mark_eV": -2.9}, "Ga 4p": {"electrons_per_atom": 2.4, "centre_eV": -2.89, "lower_mark_eV": -4.8, "upper_mark_eV": -0.7}}, "states_at_the_fermi_level_per_eV_per_atom": 0.81, "mean_states_per_eV_per_atom_in_ranges_from_the_fermi_level": {"−1.5 to 0 eV": 1.25, "−0.3 to 0 eV": 0.99, "0 to 0.3 eV": 0.8, "0 to 1.5 eV": 0.72}, "shares_at_the_fermi_level_percent": {"Nb 4d": 81, "Ir 5d": 2, "Ga 4p": 2, "the rest": 14}, "states_at_the_fermi_level_per_eV_per_atom_of_its_element": {"Nb 4d": 0.75, "Ir 5d": 0.31, "Ga 4s": 0.059, "Ga 4p": 0.29}}, "ground_state": {"method": "r²SCAN", "program": "our DFT code", "energy_above_hull_meV_per_atom": 45, "magnetic_order": "none"}, "notes_on_the_results": {"notes": ["Within 1.5 eV of the Fermi level the density of states, per eV and atom and averaged over about 0.1 eV, is highest (1.42) at −0.55 eV. Within 1.5 eV of the Fermi level it is lowest (0.63) at +0.80 eV."]}, "run_times": {"this_property": ["Our DFT code, r²SCAN single point with density of states (16 atoms, 196 k-points, 1,008-point k-mesh for the density of states): 90 s on 16 vCPUs (Intel Xeon)."]}}